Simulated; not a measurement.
{"conductor": "PtAl2 (fluorite)", "space_group": "Fm-3m (225)", "shape": "a free-standing (110) film", "atoms_in_the_bare_cut's_repeat": "Al12Pt6", "nominal_thickness_nm_at_r²SCAN's_lattice": 1.25, "series": ["The (110) films of PtAl2 (fluorite)", "Conductors' bare films of about 1.15 nm in thickness"], "about": "The ballistic conductance counts the channels that are open along the current, with the atoms at rest. It's the most that this perfect periodic structure could pass, with ideal contacts, and isn't a resistivity: a real line conducts far less once it's longer than a mean free path, and roughness can scatter its surface's states most.", "method": "Plane-wave PAW DFT in VASP, in r²SCAN, PBEsol, RPBE and PBEsol+SOC, at 450 eV, with the datasets Al and Pt, about 15 Å of vacuum and no dipole correction. The structure is r²SCAN's, and in PBEsol and RPBE it's scaled evenly to that method's own bulk volume, without being relaxed again. PBEsol+SOC adds spin–orbit coupling to PBEsol's converged potential, without further self-consistency. The self-consistent run, which gives the work function, has a Gaussian smearing of 0.06 eV, and k-points that span 60 Å or more. In its fixed potential we took the bands and their slopes at 776 k-points in r²SCAN, on a mesh that is 3 times as fine near the Fermi level. Our own script then continued each level linearly across its cell of that mesh, found the chemical potential at 300 K, and averaged the number of open channels over the electrons' energies. The bulk's values are calculated likewise, along the same direction. The nominal thickness is that of a layer that holds the conductor's atoms at the bulk's mean volume for an atom. The excess energy is at 0 K, over as much of the bulk crystal as its atoms make. 1 fΩ m² is 10⁻¹⁵ Ω m², and one quantum is 77.5 µS.", "structure_found_by": "It's a flat cut through the crystal. It keeps r²SCAN's bulk lattice along its plane, in the shortest repeat. PBEsol relaxed all its atoms, both as cut and from a shaken start with no symmetry. The shaken one ended no lower, to within 7 meV, so r²SCAN then relaxed the other. Longer repeats and other packings weren't searched, so it needn't be the lowest form, and a real film might reconstruct or break up. r²SCAN's relaxation has 0.1 eV of smearing, and k-points that span 40 Å or more. With those it also tried a start with parallel moments and one with mixed signs. No moment of 0.1 μB stayed that lowers the cell by 3 meV, so the final runs start with no spin.", "tests": "Our sums gave free electrons' exact conductance within 1% in one, two and three dimensions, but they can miscount at a node or a small gap, usually upwards, unless the mesh there is very fine. Several metals' bulk conductances are within about 1% of those that a second code, our DFT code, gave by another method, and CoSi's and CuAl2's within 3%. A finer mesh moved most tested bulks' by at most about 1%. In seven films, of Cu, Ru, Mo, NiAl, MoP, CoSi and NbAs, a cutoff of 600 eV, 5 Å more vacuum, denser k-points or a finer mesh for the bands moved r²SCAN's conductance by at most 1.1%, its excess energy by 0.4% and its work function by 0.03 eV (0.7%). ", "lab_check": "The conductance hasn't been checked against measurements. The work functions missed our check, on 24 clean faces of ten elements, in films of 1.5 nm or more, against Derry, Kern and Worth's recommended values (as arXiv:1902.07811 quotes them). On average r²SCAN's were 0.28 eV (5.9%) off, PBEsol's 0.20 eV (4.2%) and RPBE's 0.41 eV (8.7%), mostly too low, where our mark was 5%. Their changes between faces were 38 to 43% off, against a mark of 35%, though about 89% had the right sign.", "results": {"r²SCAN": {"ballistic_conductance_along": {"[1-10]": {"in_quanta_of_2e2_over_h_per_nm_of_width": 10.5, "per_area_of_the_cross_section_per_fOhm_m2": 0.649, "the_bulk's_per_fOhm_m2": 0.89, "over_the_bulk's": 0.729, "quanta_with_the_chemical_potential_shifted_by_eV": {"-0.2": 9.96, "-0.1": 10.1, "+0.1": 10.5, "+0.2": 10.6}, "conductivity_over_the_bulk's_if_all_states_had_one_lifetime": 0.523}, "[001]": {"in_quanta_of_2e2_over_h_per_nm_of_width": 12.4, "per_area_of_the_cross_section_per_fOhm_m2": 0.767, "the_bulk's_per_fOhm_m2": 0.921, "over_the_bulk's": 0.833, "quanta_with_the_chemical_potential_shifted_by_eV": {"-0.2": 13.1, "-0.1": 13.0, "+0.1": 11.5, "+0.2": 10.7}, "conductivity_over_the_bulk's_if_all_states_had_one_lifetime": 0.649}}, "density_of_states_at_the_chemical_potential_per_eV_and_atom_of_the_conductor": 0.426, "the_bulk's_density_of_states": 0.376, "work_function_eV": 4.61, "excess_energy_eV_per_atom": 0.255, "excess_energy_per_nominal_surface_J_m2": 1.5}, "PBEsol": {"lengths_scaled_by": 0.9993, "ballistic_conductance_along": {"[1-10]": {"in_quanta_of_2e2_over_h_per_nm_of_width": 10.4, "per_area_of_the_cross_section_per_fOhm_m2": 0.645, "the_bulk's_per_fOhm_m2": 0.89, "over_the_bulk's": 0.724, "quanta_with_the_chemical_potential_shifted_by_eV": {"-0.2": 10.1, "-0.1": 10.1, "+0.1": 10.5, "+0.2": 10.9}, "conductivity_over_the_bulk's_if_all_states_had_one_lifetime": 0.525}, "[001]": {"in_quanta_of_2e2_over_h_per_nm_of_width": 12.3, "per_area_of_the_cross_section_per_fOhm_m2": 0.763, "the_bulk's_per_fOhm_m2": 0.922, "over_the_bulk's": 0.828, "quanta_with_the_chemical_potential_shifted_by_eV": {"-0.2": 13.0, "-0.1": 12.9, "+0.1": 11.4, "+0.2": 10.8}, "conductivity_over_the_bulk's_if_all_states_had_one_lifetime": 0.64}}, "density_of_states_at_the_chemical_potential_per_eV_and_atom_of_the_conductor": 0.442, "the_bulk's_density_of_states": 0.392, "work_function_eV": 4.61, "excess_energy_eV_per_atom": 0.259, "excess_energy_per_nominal_surface_J_m2": 1.52}, "RPBE": {"lengths_scaled_by": 1.0129, "ballistic_conductance_along": {"[1-10]": {"in_quanta_of_2e2_over_h_per_nm_of_width": 10.1, "per_area_of_the_cross_section_per_fOhm_m2": 0.617, "the_bulk's_per_fOhm_m2": 0.865, "over_the_bulk's": 0.713, "quanta_with_the_chemical_potential_shifted_by_eV": {"-0.2": 10.1, "-0.1": 9.87, "+0.1": 10.2, "+0.2": 10.4}, "conductivity_over_the_bulk's_if_all_states_had_one_lifetime": 0.525}, "[001]": {"in_quanta_of_2e2_over_h_per_nm_of_width": 12.3, "per_area_of_the_cross_section_per_fOhm_m2": 0.751, "the_bulk's_per_fOhm_m2": 0.899, "over_the_bulk's": 0.836, "quanta_with_the_chemical_potential_shifted_by_eV": {"-0.2": 12.9, "-0.1": 12.8, "+0.1": 11.3, "+0.2": 10.4}, "conductivity_over_the_bulk's_if_all_states_had_one_lifetime": 0.647}}, "density_of_states_at_the_chemical_potential_per_eV_and_atom_of_the_conductor": 0.447, "the_bulk's_density_of_states": 0.403, "work_function_eV": 4.42, "excess_energy_eV_per_atom": 0.211, "excess_energy_per_nominal_surface_J_m2": 1.2}, "PBEsol+SOC": {"lengths_scaled_by": 0.9993, "ballistic_conductance_along": {"[1-10]": {"in_quanta_of_2e2_over_h_per_nm_of_width": 10.1, "per_area_of_the_cross_section_per_fOhm_m2": 0.624, "the_bulk's_per_fOhm_m2": 0.857, "over_the_bulk's": 0.728, "quanta_with_the_chemical_potential_shifted_by_eV": {"-0.2": 8.88, "-0.1": 9.17, "+0.1": 10.1, "+0.2": 10.5}, "conductivity_over_the_bulk's_if_all_states_had_one_lifetime": 0.491}, "[001]": {"in_quanta_of_2e2_over_h_per_nm_of_width": 10.7, "per_area_of_the_cross_section_per_fOhm_m2": 0.661, "the_bulk's_per_fOhm_m2": 0.869, "over_the_bulk's": 0.761, "quanta_with_the_chemical_potential_shifted_by_eV": {"-0.2": 8.73, "-0.1": 9.29, "+0.1": 10.4, "+0.2": 9.57}, "conductivity_over_the_bulk's_if_all_states_had_one_lifetime": 0.481}}, "density_of_states_at_the_chemical_potential_per_eV_and_atom_of_the_conductor": 0.495, "the_bulk's_density_of_states": 0.395}}, "agreement_on_the_conductance_per_area": {"[1-10]": {"range_across_methods_as_percent_of_their_mean": 5, "it_is": "below the bulk's in every method"}, "[001]": {"range_across_methods_as_percent_of_their_mean": 14, "it_is": "below the bulk's in every method"}}, "inside_the_film": {"about": "In r²SCAN. The shares of the conductance along [1-10] weigh each state by its projections on the atoms' spheres, which favour d orbitals.", "layers": 6, "spacings_of_the_top_layers_in_the_bulk_and_here_A": [[2.086, 1.991], [2.086, 2.083], [2.086, 2.089]], "percent_of_the_conductance_by_layer_from_the_top": [["Al2Pt", 16.3], ["Al2Pt", 17.2], ["Al2Pt", 16.5], ["Al2Pt", 16.5], ["Al2Pt", 17.2], ["Al2Pt", 16.3]]}, "structure_in_r²SCAN": {"repeat_A": [[4.172, 0.0, 0.0], [0.0, 5.9, 0.0]], "currents'_directions": {"[1-10]": [1.0, 0.0, 0.0], "[001]": [0.0, 1.0, 0.0]}, "atoms_A": [["Pt", 0.0, 5.9, 7.563], ["Al", 2.086, 1.383, 7.591], ["Al", 2.086, 4.517, 7.591], ["Pt", 2.086, 2.95, 9.528], ["Al", 0.0, 4.435, 9.595], ["Al", 0.0, 1.465, 9.595], ["Pt", 0.0, 5.9, 11.666], ["Al", 2.086, 1.479, 11.65], ["Al", 2.086, 4.421, 11.65], ["Pt", 2.086, 2.95, 13.734], ["Al", 0.0, 4.429, 13.75], ["Al", 0.0, 1.471, 13.75], ["Pt", 0.0, 5.9, 15.872], ["Al", 2.086, 1.485, 15.805], ["Al", 2.086, 4.415, 15.805], ["Pt", 2.086, 2.95, 17.837], ["Al", 0.0, 4.333, 17.809], ["Al", 0.0, 1.567, 17.809]]}, "run_times": ["r²SCAN relaxation of a bulk crystal, in VASP, 2 runs (3 atoms): 27 to 54 s each on 16 vCPUs (Intel Xeon).", "r²SCAN bands of a bulk crystal, in VASP (3 atoms): 103 s on 32 vCPUs (Intel Xeon).", "PBEsol relaxation of a bulk crystal, in VASP, 2 runs (3 atoms): 10 to 24 s each on 16 vCPUs (Intel Xeon).", "PBEsol bands of a bulk crystal, in VASP (3 atoms): 41 s on 32 vCPUs (AMD EPYC).", "RPBE relaxation of a bulk crystal, in VASP, 2 runs (3 atoms): 9 to 19 s each on 16 vCPUs (AMD EPYC, Intel Xeon).", "RPBE bands of a bulk crystal, in VASP (3 atoms): 67 s on 32 vCPUs (AMD EPYC).", "PBEsol bands with spin–orbit coupling of a bulk crystal, in VASP (3 atoms): 295 s on 32 vCPUs (Intel Xeon).", "PBEsol relaxation of a film, in VASP, 2 runs (18 atoms): 307 to 481 s each on 16 vCPUs (AMD EPYC).", "r²SCAN relaxation of a film, in VASP (18 atoms): 619 s on 16 vCPUs (AMD EPYC).", "r²SCAN single point of a film, in VASP, 2 runs (18 atoms): 642 to 777 s each on 16 vCPUs (AMD EPYC, Intel Xeon).", "r²SCAN bands of a film, in VASP (18 atoms): 6,773 s on 16 vCPUs (AMD EPYC).", "r²SCAN single point of a bulk crystal, in VASP (3 atoms): 194 s on 16 vCPUs (Intel Xeon).", "PBEsol bands of a film, in VASP (18 atoms): 4,936 s on 16 vCPUs (AMD EPYC).", "PBEsol single point of a bulk crystal, in VASP (3 atoms): 68 s on 16 vCPUs (AMD EPYC).", "RPBE bands of a film, in VASP (18 atoms): 4,044 s on 16 vCPUs (AMD EPYC).", "RPBE single point of a bulk crystal, in VASP (3 atoms): 63 s on 16 vCPUs (AMD EPYC).", "PBEsol bands with spin–orbit coupling of a film, in VASP (18 atoms): 20,763 s on 16 vCPUs (AMD EPYC)."]}